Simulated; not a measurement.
{"material": "amorphous Al₀.₅Hf₀.₅O₁.₂₇N₀.₃₂ on Si", "family": "amorphous insulators on silicon, germanium and other cubic channels", "design": {"channel": "Si", "host": "Hf", "guest": "Al", "share": 0.5, "nitrogen": 0.2}, "what": "one cell of amorphous Al₀.₅Hf₀.₅O₁.₂₇N₀.₃₂", "formula": "Al22Hf22N14O56", "method": "Quenched from the melt with the learned potential PET-MAD, which also gave the vibrations, and relaxed with its cell in r²SCAN (our DFT code). The gap with vibrations is from one snapshot, so its difference from the gap at rest is noisy. A gap is at Γ. It passes over one filled level for every 20 anions, and up to as many empty ones that are spread over fewer than ten atoms. The optical permittivity is from r²SCAN in VASP.", "check_against_measurements": {"summary": "This method failed its check, against internal photoemission from one group on 12 channels and photoemission from seven groups on silicon. Between channels, a change in the insulator's conduction edge over the channel's valence edge was 0.68 eV off (root mean square), where 0.5 was allowed and predicting no change gives 0.70. A change of insulator was 0.69 eV off for electrons, against 0.64, and 0.87 for holes, against 0.92. Without silica, both were about twice as far off as predicting no change. Against internal photoemission, the conduction edges of insulators other than silica lay 0.5 eV too low on silicon, on average, and 0.5 eV too high on germanium. Barriers for holes were 0.7 eV too high on average, and Al₂O₃'s and HfO₂'s on silicon 0.9 to 2.3 eV too high. Nine of the alloy channels weren't compared, SiGe among them. The channel's gap, which the barrier for electrons subtracts, is unchecked, as are the density, the permittivity and the bonds.", "properties": {}}, "caveats": ["By our own rule, a cell is partly crystallised if its cations' strongest Bragg peak is over half a perfect crystal's. Glassy ones have 0.15 to 0.4 of it, and some lie between.", "The hybrid's gaps of these glasses can miss those of real films by about 2 eV either way. Silica's is 9.9 eV against a measured 8.9 (Afanas'ev and Stesmans, 2000)."], "quench_ps": 13.8, "partly_crystallised": false, "density_g_cm3": 6.521, "optical_permittivity_zz": 3.874, "gap_ev": {"r2scan": 3.903, "hse06": 4.77, "dielectric_dependent_pbe0": 5.575, "dielectric_dependent_pbe0_with_vibrations": 5.485}, "cations": {"Al": {"anions_around": 4.455, "median_bond_angstrom": 1.831}, "Hf": {"anions_around": 6.045, "median_bond_angstrom": 2.115}}, "largest_force_left_ev_angstrom": 0.045, "structure_from_learned_potential": {"lattice_angstrom": [[11.265, 0.0, 0.0], [0.0, 11.265, 0.0], [0.0, 0.0, 11.265]], "sites_fractional": [["O", 0.1878, 0.3348, 0.8993], ["Al", 0.7999, 0.3438, 0.9159], ["N", 0.3016, 0.8604, 0.39], ["O", 0.3864, 0.22, 0.871], ["Al", 0.7778, 0.2023, 0.0974], ["O", 0.6996, 0.082, 0.1466], ["Hf", 0.3786, 0.143, 0.2474], ["Hf", 0.0174, 0.8026, 0.9779], ["Hf", 0.4143, 0.6231, 0.1107], ["O", 0.1624, 0.3759, 0.3705], ["O", 0.7872, 0.4733, 0.2743], ["Al", 0.3804, 0.632, 0.5799], ["O", 0.1529, 0.8926, 0.0569], ["Hf", 0.2909, 0.3237, 0.4968], ["O", 0.9544, 0.7845, 0.1482], ["Hf", 0.4553, 0.1202, 0.5698], ["Al", 0.7294, 0.977, 0.495], ["Hf", 0.9095, 0.2258, 0.5692], ["N", 0.4662, 0.9535, 0.9518], ["Hf", 0.9103, 0.6116, 0.1985], ["N", 0.6132, 0.7495, 0.777], ["N", 0.0047, 0.1844, 0.7293], ["O", 0.8301, 0.7371, 0.313], ["O", 0.0336, 0.4548, 0.189], ["O", 0.1962, 0.1388, 0.2682], ["Hf", 0.1682, 0.8352, 0.5267], ["O", 0.2058, 0.3321, 0.1213], ["O", 0.7747, 0.3434, 0.5216], ["Hf", 0.5685, 0.5588, 0.8422], ["N", 0.7707, 0.5969, 0.0804], ["O", 0.9648, 0.3956, 0.6115], ["Hf", 0.0638, 0.3853, 0.7595], ["O", 0.9536, 0.3946, 0.9295], ["N", 0.2682, 0.7284, 0.634], ["O", 0.406, 0.5657, 0.7453], ["O", 0.4915, 0.4124, 0.9084], ["O", 0.0287, 0.7178, 0.6033], ["Al", 0.2638, 0.6803, 0.7913], ["Hf", 0.9067, 0.7059, 0.4757], ["O", 0.5696, 0.0773, 0.7059], ["O", 0.7658, 0.8305, 0.5433], ["Al", 0.2694, 0.7536, 0.2728], ["Hf", 0.0044, 0.1153, 0.9019], ["O", 0.3387, 0.7761, 0.8909], ["Al", 0.4886, 0.5571, 0.37], ["Al", 0.4953, 0.8018, 0.8876], ["Hf", 0.8019, 0.4628, 0.6721], ["N", 0.45, 0.2973, 0.6317], ["O", 0.2819, 0.5471, 0.0312], ["O", 0.8946, 0.2184, 0.2034], ["O", 0.7434, 0.497, 0.8603], ["Al", 0.9276, 0.8663, 0.2829], ["O", 0.4346, 0.2315, 0.101], ["O", 0.5975, 0.4544, 0.4242], ["Hf", 0.7242, 0.1206, 0.7738], ["Al", 0.7528, 0.4644, 0.4236], ["O", 0.9808, 0.1905, 0.4111], ["O", 0.4277, 0.2283, 0.3921], ["N", 0.5134, 0.7011, 0.4901], ["Al", 0.109, 0.5152, 0.323], ["Al", 0.3109, 0.8942, 0.0128], ["O", 0.599, 0.156, 0.9097], ["Al", 0.5419, 0.2824, 0.9893], ["Al", 0.6646, 0.7198, 0.087], ["N", 0.1714, 0.5324, 0.7931], ["O", 0.6127, 0.506, 0.6654], ["O", 0.1216, 0.9743, 0.6136], ["O", 0.0816, 0.154, 0.0676], ["O", 0.5418, 0.5207, 0.2044], ["O", 0.2919, 0.0445, 0.096], ["Hf", 0.1898, 0.1155, 0.6847], ["O", 0.0024, 0.9996, 0.2327], ["Hf", 0.4812, 0.8479, 0.3684], ["Al", 0.5237, 0.4207, 0.5597], ["N", 0.383, 0.4918, 0.4915], ["O", 0.8636, 0.7351, 0.884], ["O", 0.1149, 0.75, 0.8375], ["O", 0.7734, 0.9616, 0.7916], ["O", 0.9774, 0.5678, 0.3832], ["Al", 0.8679, 0.5819, 0.9278], ["O", 0.4783, 0.0001, 0.2479], ["Al", 0.055, 0.6462, 0.7369], ["Al", 0.6866, 0.4702, 0.1522], ["O", 0.3392, 0.7901, 0.132], ["Al", 0.7438, 0.8284, 0.8555], ["N", 0.2087, 0.3169, 0.6603], ["Al", 0.4673, 0.0794, 0.8348], ["O", 0.7749, 0.3003, 0.7592], ["O", 0.2805, 0.1398, 0.5252], ["N", 0.6925, 0.3372, 0.0533], ["O", 0.8371, 0.184, 0.9482], ["Hf", 0.6522, 0.7054, 0.5996], ["O", 0.8184, 0.9841, 0.3622], ["O", 0.933, 0.5521, 0.7683], ["Hf", 0.5848, 0.9641, 0.1021], ["O", 0.5912, 0.8063, 0.2038], ["O", 0.4015, 0.6632, 0.2921], ["O", 0.0043, 0.6076, 0.0174], ["N", 0.5372, 0.6692, 0.9896], ["Hf", 0.0772, 0.2729, 0.2339], ["O", 0.7779, 0.0998, 0.585], ["N", 0.7815, 0.5864, 0.5371], ["Al", 0.9058, 0.0994, 0.3069], ["O", 0.1847, 0.0917, 0.8708], ["O", 0.6962, 0.8524, 0.0062], ["Al", 0.1366, 0.0244, 0.151], ["O", 0.0263, 0.8286, 0.4027], ["O", 0.3609, 0.051, 0.7121], ["O", 0.1681, 0.641, 0.2629], ["Hf", 0.263, 0.2016, 0.0006], ["O", 0.567, 0.9778, 0.4752], ["Hf", 0.3396, 0.3807, 0.7752], ["Hf", 0.129, 0.4697, 0.016], ["O", 0.9575, 0.957, 0.9289]]}, "structure_after_r2scan": {"lattice_angstrom": [[11.412, 0.108, 0.171], [0.108, 11.256, -0.146], [0.171, -0.146, 11.13]], "sites_fractional": [["O", 0.1764, 0.3275, 0.9027], ["Al", 0.7986, 0.3443, 0.9122], ["N", 0.2979, 0.8563, 0.3978], ["O", 0.3826, 0.2219, 0.8682], ["Al", 0.7754, 0.2034, 0.0972], ["O", 0.6931, 0.0866, 0.1446], ["Hf", 0.3707, 0.1453, 0.2465], ["Hf", 0.0156, 0.8023, 0.9768], ["Hf", 0.4159, 0.6185, 0.1109], ["O", 0.1613, 0.3766, 0.3736], ["O", 0.79, 0.4751, 0.2731], ["Al", 0.3721, 0.6302, 0.5798], ["O", 0.1517, 0.8927, 0.0533], ["Hf", 0.2938, 0.3267, 0.4925], ["O", 0.9584, 0.7838, 0.1504], ["Hf", 0.4588, 0.1223, 0.569], ["Al", 0.7252, 0.9768, 0.4944], ["Hf", 0.9095, 0.2222, 0.5738], ["N", 0.4666, 0.9548, 0.953], ["Hf", 0.9089, 0.6126, 0.1983], ["N", 0.6178, 0.7465, 0.7799], ["N", 0.0117, 0.1859, 0.7289], ["O", 0.8301, 0.7415, 0.3153], ["O", 0.0342, 0.4545, 0.1906], ["O", 0.1902, 0.1399, 0.2705], ["Hf", 0.1582, 0.8314, 0.5269], ["O", 0.207, 0.3309, 0.1242], ["O", 0.7795, 0.3443, 0.5201], ["Hf", 0.5701, 0.5547, 0.8415], ["N", 0.7714, 0.598, 0.0805], ["O", 0.9692, 0.3892, 0.6083], ["Hf", 0.0639, 0.3856, 0.7594], ["O", 0.942, 0.406, 0.9274], ["N", 0.2386, 0.7024, 0.6359], ["O", 0.405, 0.569, 0.7472], ["O", 0.496, 0.4127, 0.912], ["O", 0.0137, 0.7332, 0.6105], ["Al", 0.2673, 0.6698, 0.8016], ["Hf", 0.9016, 0.7121, 0.4794], ["O", 0.5715, 0.0783, 0.7031], ["O", 0.7555, 0.8309, 0.5443], ["Al", 0.2714, 0.7513, 0.2754], ["Hf", 0.0069, 0.1135, 0.9013], ["O", 0.343, 0.7775, 0.8867], ["Al", 0.4895, 0.556, 0.3683], ["Al", 0.4979, 0.8016, 0.8892], ["Hf", 0.8099, 0.4662, 0.6691], ["N", 0.4507, 0.3006, 0.6291], ["O", 0.2908, 0.5415, 0.0243], ["O", 0.888, 0.2195, 0.204], ["O", 0.7465, 0.5009, 0.8541], ["Al", 0.9267, 0.8692, 0.2846], ["O", 0.4334, 0.2289, 0.1007], ["O", 0.6005, 0.4575, 0.4233], ["Hf", 0.7223, 0.1191, 0.7741], ["Al", 0.7534, 0.4627, 0.4236], ["O", 0.9781, 0.1903, 0.4093], ["O", 0.4257, 0.2376, 0.3838], ["N", 0.5043, 0.7045, 0.4982], ["Al", 0.1104, 0.515, 0.3227], ["Al", 0.3093, 0.8925, 0.0128], ["O", 0.5953, 0.1581, 0.9097], ["Al", 0.5431, 0.2854, 0.9953], ["Al", 0.6637, 0.7207, 0.0888], ["N", 0.1775, 0.5228, 0.8056], ["O", 0.613, 0.5079, 0.6627], ["O", 0.1269, 0.9756, 0.6148], ["O", 0.0789, 0.1556, 0.0699], ["O", 0.5434, 0.5186, 0.2041], ["O", 0.2875, 0.0442, 0.0941], ["Hf", 0.1955, 0.1175, 0.6827], ["O", 0.0001, 0.0006, 0.2316], ["Hf", 0.4771, 0.8461, 0.3697], ["Al", 0.5239, 0.423, 0.5589], ["N", 0.3852, 0.491, 0.4881], ["O", 0.8661, 0.7318, 0.887], ["O", 0.1205, 0.7421, 0.8432], ["O", 0.7692, 0.96, 0.7954], ["O", 0.9812, 0.5771, 0.3823], ["Al", 0.878, 0.5757, 0.924], ["O", 0.4679, 0.0004, 0.2497], ["Al", 0.0762, 0.6477, 0.7221], ["Al", 0.6903, 0.4727, 0.1527], ["O", 0.3366, 0.7872, 0.1313], ["Al", 0.7475, 0.8249, 0.8565], ["N", 0.2132, 0.3172, 0.6614], ["Al", 0.4687, 0.0797, 0.8338], ["O", 0.78, 0.2971, 0.7538], ["O", 0.2882, 0.1394, 0.5209], ["N", 0.6915, 0.3387, 0.0522], ["O", 0.8383, 0.1853, 0.9455], ["Hf", 0.6462, 0.7033, 0.6], ["O", 0.8165, 0.9856, 0.3607], ["O", 0.9483, 0.5539, 0.7588], ["Hf", 0.5818, 0.9674, 0.1037], ["O", 0.5906, 0.8098, 0.209], ["O", 0.4094, 0.669, 0.2931], ["O", 0.0072, 0.6064, 0.02], ["N", 0.5377, 0.6712, 0.9921], ["Hf", 0.0724, 0.2727, 0.236], ["O", 0.7796, 0.0969, 0.5856], ["N", 0.7833, 0.5869, 0.5365], ["Al", 0.9006, 0.1018, 0.306], ["O", 0.1853, 0.0884, 0.8687], ["O", 0.6944, 0.8518, 0.0085], ["Al", 0.1336, 0.025, 0.1504], ["O", 0.0236, 0.8321, 0.4034], ["O", 0.3656, 0.0514, 0.7095], ["O", 0.1849, 0.6297, 0.2619], ["Hf", 0.2607, 0.1995, 0.9988], ["O", 0.5673, 0.981, 0.4713], ["Hf", 0.3355, 0.3817, 0.7781], ["Hf", 0.1366, 0.4722, 0.0175], ["O", 0.9581, 0.9567, 0.924]]}, "run_times": ["r²SCAN and HSE06 on the channel's crystal in our DFT code (8 atoms): 26 s on 16 vCPUs (Intel Xeon).", "melt, quench and vibrations of the glass with PET-MAD, 6 runs (114 atoms): 3,104 to 4,281 s each on 4 vCPUs (AMD EPYC).", "r²SCAN relaxation of the glass in our DFT code, 6 runs (114 atoms): 205 to 747 s each on 16 vCPUs (Intel Xeon).", "levels of the glass in our DFT code, once with HSE06 and twice with dielectric-dependent PBE0, 6 runs (114 atoms): 409 to 640 s each on 16 vCPUs (AMD EPYC).", "melt and quench of the insulator on the channel with PET-MAD, 10 runs (227 atoms): 596 to 2,962 s each on 16 vCPUs (AMD EPYC, Intel Xeon).", "r²SCAN relaxation of the stack in our DFT code, 10 runs (227 atoms): 126 to 429 s each on 16 vCPUs (AMD EPYC, Intel Xeon)."]}